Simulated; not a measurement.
{"formula": "Sr2InAl3", "space_group": "Cm", "property": "optical response and colour of a metal", "method": {"name": "r²SCAN", "program": "dft", "known_error": "In our tests on 21 metals, its reflectance near 633 nm missed the measured one by 4 percentage points in the median, but by 19 to 28 in copper, TiN and AuAl₂, and in an earlier test by 38 in VN."}, "notes": ["The spectrum is that of independent particles, without local fields or spin–orbit coupling. The free electrons' damping isn't calculated, but taken as 0.1 eV. The transitions between bands are smeared by 0.1 eV, and their lifetimes, which would smooth peaks and dips, are left out.", "A reflectance is a flat surface's at normal incidence, and the colour is that of its mirror reflection in daylight. They and ε are means over polarisations. The film is free-standing and has that mean ε, and the sunlight is AM1.5G. The sphere is far smaller than the wavelength, and a value for a range is a mean over photon energy.", "The lowest plasmon is taken as the first energy at which ε₁ rises through zero with an ε₂ under 2, or under 5 if that zero is sharp. The strongest peak of energy loss can lie far higher. Over 8 eV ε₁ often grazes zero, so the plasmon can be many eV wide, and another zero could have counted. Its energy hasn't been tested against measurement."], "structure": {"cell": {"a": 11.321, "b": 4.865, "c": 7.996, "beta": 134.38}, "sites": [["Sr", "2a", 0, 0, 0], ["Sr", "2a", 0.0962, 0, 0.5968], ["In", "2a", 0.3888, 0, 0.5771], ["Al", "2a", 0.388, 0, 0.2001], ["Al", "2a", 0.7017, 0, 0.3827], ["Al", "2a", 0.7169, 0, 0.0422]], "relaxed_in": "r²SCAN", "starting_structure": "a calculated one from the Materials Project"}, "values": {"unscreened_plasma_energy_of_free_electrons_eV": 2.48, "least_unscreened_plasma_energy_over_polarisations_eV": 1.94, "polarisation_of_plasmon_and_onset": "in the direction in which the crystal conducts best", "lowest_plasmon_eV": 11.67, "interband_onset_eV": null, "reflectance_percent": {"450 nm": 60, "550 nm": 62, "633 nm": 57, "650 nm": 56}, "permittivity_at_633_nm": {"ε1": 8.4, "ε2": 30}, "interband_ε2": {"0.5 eV": 22, "0.75 eV": 21, "1 eV": 28, "1.25 eV": 30, "1.5 eV": 26, "2 eV": 31, "3 eV": 18, "5 eV": 3.6}, "colour_CIELAB": {"L*": 82, "a*": -3, "b*": 0, "C*": 3}, "sunlight_absorbed_by_an_opaque_piece_percent": 43, "daylight_through_a_10_nm_film_percent": 14, "width_of_hyperbolic_range_eV": 0.0, "absorption_of_a_small_sphere_in_water_um2_per_um3": {"400 to 700 nm": 11, "700 to 1350 nm": 3.7}, "mean_interband_ε2_from_800_to_2500_nm": 26}, "ground_state": {"method": "r²SCAN", "program": "dft", "energy_above_hull_meV_per_atom": 9, "magnetic_order": "none"}, "notes_on_the_results": {"notes": ["The free electrons' plasma energy is 2.48 eV (3.1 along b, 2.3 nearly perpendicular to the bc plane and 1.9 at 7° from c). The plasmon is given for light polarised in the direction in which the crystal conducts best. That polarisation's ε₁ first rises through zero at 0.52 eV, but with an ε₂ of 36 that is too damped to count as a plasmon. The lowest zero that is sharp, or has little loss, is the plasmon at 11.67 eV.", "Up to 8 eV, the mean ε₂ of the transitions between bands has local peaks of 30 at 1.2 eV and 33 at 2.1 eV. For light polarised in the direction in which the crystal conducts best, the ε₂ of the transitions between bands is already over 1 at 0.3 eV, the lowest energy that is looked at, so no onset is given. A clear window, in which it stays under 1 just above the plasmon, is looked for only where the plasmon lies under 5 eV.", "At 633 nm, depending on the polarisation, the reflectance runs from 55 to 59%, a contrast of 4 points.", "The absorption of a small sphere of it in water has no strong, clear peak between 0.5 and 5 eV, but rises to 146 μm² per μm³ by 5 eV. The sphere's plasmon needs ε₁ near −3.5 and a small ε₂.", "From 0.31 eV to 0.52 eV, ε₁ is negative for one polarisation and positive for another, and that is the widest of several such stretches. But to count as hyperbolic it has to be larger in size than ε₂ in both, and no such range is 0.05 eV wide. Within that stretch it comes nearest at 0.37 eV, where ε is −22 + 49i along b and 11 + 25i nearly perpendicular to the ab plane."]}, "run_times": {"this_property": ["r²SCAN single point with independent-particle optics (6 atoms, 384 k-points, 96-point k-mesh for the optics, 76 bands, k·p interpolation between the k-points): 78 s on 4 vCPUs (AMD EPYC)."]}}